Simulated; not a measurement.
{"formula": "Y4Mg5Sn6", "space_group": "Cmc2_1", "property": "relaxed structure and formation energy", "method": {"name": "r²SCAN", "program": "dft", "known_error": "On alloys and other crystals with few anions or none in our tests, it missed measured formation enthalpies by 0.05 eV per atom and volumes by 1.5% on average. Its competing phases and elements may have used any of our builds. Put on one zero, their energies agreed within 0.13 meV per atom in nine of ten, but about one magnetic run in fifty ended in another state."}, "notes": ["The values with spin–orbit coupling rest on a further run, with no atom moved. All the others leave it out.", "The hull is built from a list of measured and predicted phases of these elements, in the same method. Most of those were relaxed by a learned potential and then loosely by DFT, which in a few left the potential's cell as it was.", "In our tests the cohesive energies of 22 transition metals missed by 0.4 eV per atom on average, and a compound carries its elements' errors in proportion.", "A label such as Y1 counts that element's sites, in the structure's order.", "The formation energy is relative to hcp Y (ferromagnetic in r²SCAN, unlike the real metal; the moments lower that metal by about 40 meV per Y atom), hcp Mg and grey Sn.", "Our list of phases has no other structure of this formula, so none was compared.", "r²SCAN puts grey tin, the reference for Sn, about 0.1 eV per atom too far below white tin, the metal (against the real difference in Mehl et al., arXiv:2010.07168). So a metal's formation energy can be about 0.1 eV too high for each Sn atom, as our fit to measured intermetallics also finds, with a wide scatter. That changes its energy above the hull only where elemental Sn is a competing phase."], "caution": "Some of these results are doubtful; see the notes after them.", "structure": {"cell": {"a": 4.636, "b": 20.692, "c": 16.448}, "sites": [["Y", "4a", 0, 0.0107, 0], ["Y", "4a", 0, 0.0321, 0.263], ["Y", "4a", 0, 0.1637, 0.7989], ["Y", "4a", 0, 0.1735, 0.4381], ["Mg", "4a", 0, 0.155, 0.1212], ["Mg", "4a", 0, 0.303, 0.1159], ["Mg", "4a", 0, 0.3408, 0.7665], ["Mg", "4a", 0, 0.3478, 0.4777], ["Mg", "4a", 0, 0.44, 0.1735], ["Sn", "4a", 0, 0.1138, 0.6141], ["Sn", "4a", 0, 0.229, 0.972], ["Sn", "4a", 0, 0.2353, 0.2653], ["Sn", "4a", 0, 0.4306, 0.6242], ["Sn", "4a", 0, 0.4293, 0.9059], ["Sn", "4a", 0, 0.4403, 0.3483]], "relaxed_in": "r²SCAN", "before_relaxation": {"source": "a guess, made by putting other elements into a known structure and scaling its cell", "space_group": "Cmc2_1", "cell": {"a": 4.641, "b": 20.458, "c": 16.615}, "sites": [["Y", "4a", 0, 0.0168, 0], ["Y", "4a", 0, 0.0329, 0.263], ["Y", "4a", 0, 0.167, 0.8023], ["Y", "4a", 0, 0.1765, 0.4443], ["Mg", "4a", 0, 0.1535, 0.1254], ["Mg", "4a", 0, 0.3016, 0.122], ["Mg", "4a", 0, 0.3426, 0.7663], ["Mg", "4a", 0, 0.3506, 0.4841], ["Mg", "4a", 0, 0.4383, 0.176], ["Sn", "4a", 0, 0.1127, 0.6196], ["Sn", "4a", 0, 0.2216, 0.9842], ["Sn", "4a", 0, 0.2281, 0.2631], ["Sn", "4a", 0, 0.4293, 0.6282], ["Sn", "4a", 0, 0.4299, 0.9028], ["Sn", "4a", 0, 0.4403, 0.3525]]}}, "values": {"formation_energy_eV_per_atom": -0.572, "energy_above_hull_meV_per_atom": 14, "cohesive_energy_eV_per_atom": 3.55, "band_gap_eV": 0.0, "states_at_fermi_level_per_eV_per_atom": 0.1, "unenhanced_sommerfeld_coefficient_mJ_per_K2_per_mol_of_atoms": 0.24, "density_g_per_cm3": 5.01, "volume_Å3_per_atom": 26.3, "magnetic_order": "none", "formation_energy_with_spin_orbit_eV_per_atom": -0.574, "band_gap_with_spin_orbit_eV": 0.0, "states_at_fermi_level_with_spin_orbit_per_eV_per_atom": 0.1, "dimensions_of_bonding": 3, "is_polar": true, "nearest_neighbours_Å": {"Mg–Sn": 2.75, "Sn–Sn": 2.86, "Y–Sn": 3.12}, "neighbours": {"Y1": "7 Sn at 3.19 to 3.55 Å, 5 Mg (1 at 3.59, 2 at 3.75 and 2 at 3.96 Å) and 2 Y at 3.94 and 4.00 Å", "Y2": "7 Sn (6 at 3.31 to 3.40 and 1 at 3.89 Å), 5 Mg (2 at 3.34, 1 at 3.45 and 2 at 3.51 Å) and 3 Y (1 at 4.00, 1 at 4.09 and 1 at 4.10 Å) [1 more Sn at 4.20 Å]", "Y3": "6 Sn at 3.15 to 3.27 Å and 7 Mg at 3.70 to 3.86 Å", "Y4": "6 Sn (3 at 3.12, 1 at 3.15 and 2 at 3.19 Å) and 5 Mg (1 at 3.66, 2 at 3.67 and 2 at 3.76 Å)", "Mg1": "4 Sn (2 at 2.89 and 2 at 2.92 Å), 5 Mg (1 at 3.06, 2 at 3.31 and 2 at 3.33 Å) and 2 Y at 3.45 and 3.59 Å", "Mg2": "4 Sn (1 at 2.82, 1 at 2.83 and 2 at 2.89 Å), 2 Mg at 2.99 and 3.06 Å and 4 Y (2 at 3.76 and 2 at 3.86 Å)", "Mg3 and Mg4": "4 Sn at 2.80 to 2.99 Å, 2 Mg at 3.31 to 3.33 Å and 5 Y at 3.51 to 3.75 Å", "Mg5": "4 Sn (2 at 2.75, 1 at 2.80 and 1 at 2.87 Å), 1 Mg at 2.99 Å and 2 Y at 3.34 Å", "Sn1": "4 Mg (2 at 2.75 and 2 at 2.89 Å) and 4 Y (3 at 3.15 to 3.21 and 1 at 3.89 Å)", "Sn2 and Sn3": "4 Mg at 2.80 to 2.89 Å and 3 Y at 3.12 to 3.17 Å", "Sn4": "5 Mg at 2.80 to 2.99 Å and 4 Y (2 at 3.32 and 2 at 3.34 Å)", "Sn5": "1 Sn at 2.86 Å, 1 Mg at 2.94 Å and 6 Y (2 at 3.19, 2 at 3.26 and 2 at 3.40 Å)", "Sn6": "1 Sn at 2.86 Å, 2 Mg at 2.86 and 2.87 Å and 6 Y (2 at 3.27, 2 at 3.31 and 2 at 3.55 Å)"}, "lowest_mixture_of_other_formulas": [{"formula": "YMgSn", "space_group": "I4/mmm", "share_of_atoms": 0.6, "formation_energy_eV_per_atom": -0.678, "structure_is_by_analogy": true}, {"formula": "Mg2Sn", "space_group": "Fm-3m", "share_of_atoms": 0.2, "formation_energy_eV_per_atom": -0.26, "structure_is_from": "the Materials Project"}, {"formula": "YSn2", "space_group": "Cmcm", "share_of_atoms": 0.2, "formation_energy_eV_per_atom": -0.639, "structure_is_from": "the Materials Project"}], "energy_above_that_mixture_meV_per_atom": 14}, "notes_on_the_results": {"notes": ["DFT reaches this structure both by itself and after a learned potential has taken the relaxation's first steps. No distortion of lower symmetry was looked for, except any that an order of spins or orbitals brings, so the crystal may be unstable against one.", "The states at the Fermi level are averaged over about 0.1 eV. Its bands overlap so little that this average may be what gives it most of them, so they and the Sommerfeld coefficient are only rough.", "No moments survive from a start with parallel spins.", "It has no gap, as the valence and conduction bands overlap, by at least 0.08 eV.", "With spin–orbit coupling it has no gap, as the valence and conduction bands overlap by at least 0.05 eV. Without it there is none, as they overlap by at least 0.08 eV. The two overlaps come from different k-points, so a change in them needn't all be the coupling's.", "Its bands, in r²SCAN, touch or overlap only slightly, and that functional can close a real gap."]}, "run_times": {"relaxation_and_ground_state": ["The learned potential PET-MAD, first guess at the structure, which DFT may not use (30 atoms): 15 s on 4 vCPUs (Intel Xeon).", "r²SCAN single point, 5 runs (30 atoms): from 28 s (20 k-points, spin-polarised) to 73 s (144 k-points) on 16 vCPUs (Intel Xeon), summing to 4.2 min.", "r²SCAN relaxation, 2 runs (30 atoms): 21 s (20 k-points, 5 steps) and 55 s (81 k-points, 6 steps) on 16 vCPUs (Intel Xeon).", "r²SCAN single point with band energies, 3 runs (30 atoms, 80 k-points): from 64 s (bands at 32 k-points) to 2.2 min (bands at 86 k-points) on 16 vCPUs (Intel Xeon), summing to 4.4 min.", "r²SCAN single point with density of states (30 atoms, 40 k-points, 320-point k-mesh for the density of states): 65 s on 16 vCPUs (Intel Xeon).", "r²SCAN+SOC single point with density of states (30 atoms, 40 k-points, 320-point k-mesh for the density of states): 5.4 min on 16 vCPUs (Intel Xeon).", "r²SCAN+SOC single point with band energies (30 atoms, 40 k-points, bands at 13 k-points): 2.8 min on 16 vCPUs (Intel Xeon).", "Together these used 5.1 vCPU-hours."]}}